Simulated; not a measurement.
{"material": "A free film of monoclinic (P2₁/c) HfO2 with (111) faces, 5 layers of cations thick, at its crystal's own lattice, with 5 × (H2O taken up) on each face of the cell", "series": ["A free film of monoclinic (P2₁/c) HfO2 with (111) faces, 5 layers of cations thick, at its crystal's own lattice, with both faces ended alike. What changes is the ending.", "A free film of HfO2 with faces that come from the fluorite cube's {111}, 5 layers of cations thick, at its crystal's own lattice, with 5 × (H2O taken up) on each face of the cell. What changes is the phase and its face.", "A free film of monoclinic (P2₁/c) HfO2 with (111) faces, 5 layers of cations thick, at its crystal's own lattice, with n × (H2O taken up) on each face of the cell. What changes is the number n.", "A free film of a compound in the phase monoclinic (P2₁/c) with (111) faces, 5 layers of cations thick, at its crystal's own lattice, with 5 × (H2O taken up) on each face of the cell. What changes is the compound."], "method": "Plane-wave PAW DFT in VASP 6.6.1, with static nuclei and a 600 eV cutoff, on a neutral periodic film of Hf20O50H20 with 14 Å of vacuum and a dipole correction. It was cut from the crystal's r²SCAN+rVV10 structure (indexed on a cell of 5.087, 5.183 and 5.249 Å at 90.0°, 99.3° and 90.0°), with a face of 7.262 × 7.377 Å at 114.9°. Energies are on a 1×2 k-mesh that is shifted off Γ. Levels are on a 2×2 one with Γ, which can miss a band's edge, and so are HSE06's energies, as differences from r²SCAN+rVV10's. One-shot HSE06 is HSE06's energy and levels on r²SCAN+rVV10's orbitals, without self-consistency. There is no vibrational energy, substrate or electrode. The learned potential PET-MAD, with an electrostatic term of ours, relaxed 1932 arrangements of a face on 3 cuts of the crystal, with the inside held, and then 80 whole films. With its steps, r²SCAN+rVV10 relaxed 3 structures, and this is the lowest that keeps the phase. The others ended +0.08 and +0.16 eV from it. No larger cell was searched, and no other phase unless the film fell into it. Every atom was free, with no symmetry. The other functionals' values are single points on that structure and on its crystal's. By our own marks, a film keeps its phase if at most a twentieth of its middle layers' bonds break, as few are new, and as vectors they lie within 0.42 Å of the crystal's on average. A bond that moves by over 1.2 Å counts as broken.", "known_errors": ["r²SCAN+rVV10's adsorption energies of water, with no vibrations, against 10 heats measured on oxides' powders: 39% off on average (our mark is 25%), and 10 are too large in size; the changes between them are 59% off (mark 50%), and 26 of 33 go the right way. This missed our marks.", "r²SCAN+rVV10's adsorption energies of water and ammonia, with no vibrations, against 6 from thermal desorption off single faces of TiO2 and MgO: 24% off on average (our mark is 25%), and 5 are too large in size; the changes between them are 40% off (mark 50%), and 6 of 6 go the right way. This met our marks.", "r²SCAN+rVV10's surface energies with water, against 7 measured on powders: 62% off on average (our mark is 25%), and 0 are too large in size; the changes between them are 92% off (mark 50%), and 13 of 17 go the right way. This missed our marks.", "The crystals' ionisation energies in HSE06, one-shot or self-consistent, against 9 from photoemission on oxides and GaN: 7% off on average (our mark is 10%), and 3 are too large in size; the changes between them are 71% off (mark 50%), and 24 of 27 go the right way. This missed our marks.", "A search with twice the effort, from another seed, found a lower form, by over 0.02 J/m², in 3 of 34 films with an ending or moved ions that keep their phase. The largest gain was 0.09 J/m², or 8% of their mean surface energy.", "The records give the forms so found, but a film with no such start may have missed as much.", "With hydrogen on the faces, the levels depend on which of several nearly tied arrangements is lowest. In 33 of our first 94 watered films with several forms, those within 0.1 eV of each other differed by over 0.5 eV in the vacuum's step, and by up to 1.9 eV, or 30% of an ionisation energy.", "In PBEsol, Quantum ESPRESSO's energies for each area differ from VASP's by 1.1% on average, in 82 of our bare films.", "On average over the 348 of our bare HfO2 films that had both, one-shot HSE06 differs from self-consistent HSE06 by 0.3% in the energy for each area, +0.05 eV (+0.6%) in the ionisation energy and +0.13 eV (+2.5%) in the gap.", "Another code, our DFT code, with its own PAW files, puts the polar, antipolar and tetragonal crystals' r²SCAN+rVV10 energies over the monoclinic's within 2.1 meV per cation of VASP's, and within 3.5%."], "doubts": ["Some of these results are doubtful; see the notes after them."], "thickness_at_the_crystal's_density_nm": 1.41, "r²SCAN+rVV10_phase": "Of the 56 bonds that its middle has as cut, it has broken 0, and it has made 0 new. As vectors they lie 0.04 Å from the crystal's. The coordination there is 6.8. So it keeps its phase.", "energies": {"about": "The film's energy over that of its crystal and the gases, for the area of its two faces, so it's their mean. The cell takes up 10 H2O, as free molecules at 0 K.", "surface_energy_J_per_m2": {"r²SCAN+rVV10": -0.436, "r²SCAN": -0.437, "PBEsol": -0.538, "LDA": -0.967, "one-shot HSE06": -0.282}, "the_compound's_usual_phase": "monoclinic (P2₁/c)", "the_film's_energy_over_that_phase's_crystal_and_the_gases_meV_per_cation": {"r²SCAN+rVV10": -132.3, "r²SCAN": -132.5, "PBEsol": -163.2, "LDA": -293.2, "one-shot HSE06": -85.6}, "coverage": "10.29 × (H2O taken up) per nm²", "energy_of_the_change_from_the_bare_film_eV": {"for": "each (H2O taken up)", "r²SCAN+rVV10": -1.314, "r²SCAN": -1.167, "PBEsol": -1.176, "LDA": -1.584, "one-shot HSE06": -0.991, "methods_agree_on_the_sign": "yes"}}, "r²SCAN+rVV10_stress": {"about": "The film's stress beyond its crystal's, as the mean of its two faces. It's positive where a face would shrink, and x is along the cell's first axis.", "surface_stress_N_per_m": {"xx": 0.07, "yy": -0.95, "xy": -0.71}}, "levels_eV": {"the_top's_vacuum_over_the_bottom's": {"r²SCAN+rVV10": -0.01, "r²SCAN": -0.01, "PBEsol": -0.01, "LDA": -0.01}, "about_the_edges": "Against the vacuum beside each face. The film's own edges are its last filled and first empty levels, wherever in the film they lie. The crystal's edges are those of the bulk, placed by the mean potential at the middle layers' cations, so they leave out surface states and confinement.", "the_film's_own_edges": {"r²SCAN+rVV10": {"top": {"ionisation_energy": 5.37, "electron_affinity": 0.66}, "bottom": {"ionisation_energy": 5.38, "electron_affinity": 0.67}, "gap": 4.71}, "one-shot HSE06": {"top": {"ionisation_energy": 6.11, "electron_affinity": 0.4}, "bottom": {"ionisation_energy": 6.12, "electron_affinity": 0.41}, "gap": 5.71}}, "the_crystal's_edges": {"r²SCAN+rVV10": {"top": {"ionisation_energy": 5.35, "electron_affinity": 0.79}, "bottom": {"ionisation_energy": 5.36, "electron_affinity": 0.8}, "gap": 4.56}, "one-shot HSE06": {"top": {"ionisation_energy": 6.08, "electron_affinity": 0.33}, "bottom": {"ionisation_energy": 6.09, "electron_affinity": 0.34}, "gap": 5.75}}, "change_in_the_crystal's_ionisation_energy_from_the_bare_film_as_the_faces'_mean": {"r²SCAN+rVV10": -2.01, "one-shot HSE06": -2.01, "methods_agree_on_the_sign": "yes"}}, "r²SCAN+rVV10_structure": {"about": "Coordinations are Hoppe's effective ones, with their weighted bond lengths. An anion's charge is Bader's, with its hydrogens'. A face's anions are those down to 1.2 Å under its outer layer of cations.", "space_group_within_0.05_A": "P-1", "its_cut_leaves_two_like_faces": true, "the_crystal": {"coordination": 6.8, "bond_A": 2.125, "bader_charge_e": 2.65, "anions": ["4 O on 3 cations at 2.08 Å, -1.30 e", "4 O on 4 cations at 2.19 Å, -1.35 e"]}, "layers_of_cations_from_the_top": {"coordination": [6.8, 6.7, 6.8, 6.7, 6.8], "bond_A": [2.129, 2.122, 2.123, 2.122, 2.129], "bader_charge_e": [2.66, 2.65, 2.65, 2.65, 2.66]}, "spacings_between_them_A": [2.813, 2.814, 2.814, 2.813], "their_changes_from_the_crystal's_percent": [0.1, 0.1, 0.1, 0.1], "each_face's_anions_and_any_foreign_ones_inside": {"top": ["4 O on 3 cations at 2.10 Å, -1.31 e", "2 O on 4 cations at 2.17 Å, -1.35 e", "2 OH on 1 cation at 2.14 Å, -0.69 e", "2 OH on 2 cations at 2.12 Å, -0.68 e", "1 OH2 on 0 cations, -0.02 e", "2 OH2 on 1 cation at 2.33 Å, +0.01 e"], "bottom": ["4 O on 3 cations at 2.10 Å, -1.31 e", "2 O on 4 cations at 2.17 Å, -1.35 e", "2 OH on 1 cation at 2.14 Å, -0.69 e", "2 OH on 2 cations at 2.12 Å, -0.68 e", "1 OH2 on 0 cations, -0.02 e", "2 OH2 on 1 cation at 2.33 Å, +0.01 e"]}, "cell_A": [[7.262, 0.0, 0.0], [-3.105, 6.691, 0.0], [0.0, 0.0, 34.0]], "fractional_positions": {"H": "0.8136 0.6856 0.7945; 0.7867 0.6089 0.7493; 0.8521 0.9396 0.7490; 0.0888 0.7970 0.7457; 0.9969 0.1636 0.7388; 0.2734 0.7425 0.7328; 0.7628 0.3549 0.7293; 0.5042 0.5964 0.7288; 0.4600 0.2964 0.7141; 0.5035 0.8620 0.7011; 0.0597 0.2866 0.2989; 0.1029 0.8519 0.2859; 0.0590 0.5521 0.2712; 0.8003 0.7936 0.2707; 0.2896 0.4059 0.2672; 0.5661 0.9848 0.2613; 0.4742 0.3513 0.2543; 0.7108 0.2088 0.2511; 0.7763 0.5396 0.2507; 0.7492 0.4629 0.2055", "O": "0.8502 0.7311 0.7680; 0.8593 0.0623 0.7359; 0.2165 0.8434 0.7312; 0.7140 0.4502 0.7197; 0.4121 0.6337 0.7142; 0.3244 0.2381 0.7018; 0.9958 0.3551 0.6888; 0.5359 0.9887 0.6860; 0.9386 0.8412 0.6780; 0.1837 0.6809 0.6506; 0.5755 0.5162 0.6461; 0.1299 0.1665 0.6383; 0.7674 0.2663 0.6311; 0.7018 0.9055 0.6170; 0.3486 0.0078 0.6102; 0.8995 0.6505 0.6032; 0.2984 0.4994 0.5986; 0.5375 0.3316 0.5673; 0.9391 0.1761 0.5622; 0.4854 0.8218 0.5556; 0.1438 0.9295 0.5476; 0.0569 0.5609 0.5346; 0.7152 0.6675 0.5278; 0.2624 0.3183 0.5206; 0.6617 0.1573 0.5152; 0.9014 0.9911 0.4848; 0.3007 0.8301 0.4795; 0.8479 0.4809 0.4723; 0.5061 0.5875 0.4654; 0.4194 0.2190 0.4524; 0.0777 0.3266 0.4445; 0.6240 0.9722 0.4378; 0.0256 0.8169 0.4327; 0.2647 0.6490 0.4014; 0.6636 0.4981 0.3968; 0.2144 0.1406 0.3898; 0.8612 0.2429 0.3830; 0.7959 0.8823 0.3689; 0.4332 0.9820 0.3617; 0.9876 0.6322 0.3539; 0.3794 0.4675 0.3494; 0.6244 0.3072 0.3220; 0.0272 0.1598 0.3140; 0.5674 0.7935 0.3112; 0.2385 0.9103 0.2982; 0.1512 0.5148 0.2858; 0.8490 0.6982 0.2803; 0.3464 0.3049 0.2688; 0.7037 0.0861 0.2641; 0.7127 0.4174 0.2320", "Hf": "0.2476 0.9779 0.6690; 0.8330 0.0660 0.6671; 0.2857 0.4586 0.6638; 0.8563 0.5318 0.6621; 0.6233 0.6424 0.5884; 0.1858 0.7155 0.5846; 0.6517 0.1144 0.5806; 0.2167 0.1891 0.5777; 0.9840 0.3020 0.5044; 0.5495 0.3756 0.5024; 0.0136 0.7728 0.4976; 0.5791 0.8464 0.4957; 0.3464 0.9594 0.4224; 0.9114 0.0341 0.4195; 0.3773 0.4329 0.4155; 0.9398 0.5061 0.4117; 0.7068 0.6167 0.3379; 0.2774 0.6899 0.3363; 0.7301 0.0825 0.3329; 0.3155 0.1706 0.3310"}}, "notes_on_the_results": {"doubts": ["Some of its molecules are on no cation, and can turn at little cost, so its levels and the vacuum's step are those of just one of many nearly tied arrangements."]}, "run_times": ["a crystal's r²SCAN+rVV10 relaxation in VASP, with steps from PET-MAD (12 atoms): 473 s on 16 vCPUs (AMD EPYC).", "a search of the faces with the learned potential PET-MAD, 7 runs (60 to 90 atoms): 140 to 1,382 s each on 16 vCPUs (AMD EPYC, Intel Xeon).", "a film's r²SCAN+rVV10 relaxation in VASP, with steps from PET-MAD (60 atoms): 1,004 s on 16 vCPUs (AMD EPYC).", "a film's r²SCAN+rVV10 relaxation in VASP, with steps from PET-MAD, 3 runs (90 atoms): 632 to 832 s each on 32 vCPUs (AMD EPYC, Intel Xeon).", "relaxations with the learned potential PET-MAD, 3 runs (60 to 90 atoms): 40 to 60 s each on 8 vCPUs (AMD EPYC, Intel Xeon).", "a film's single points in VASP, in r²SCAN+rVV10, r²SCAN, PBEsol and the LDA, with Bader's charges by critic2 (90 atoms): 942 s on 32 vCPUs (Intel Xeon).", "a film's one-shot HSE06 single point in VASP, after one in r²SCAN+rVV10 (90 atoms): 1,401 s on 32 vCPUs (AMD EPYC).", "a crystal's single points in VASP, in r²SCAN+rVV10, r²SCAN, PBEsol and the LDA, with Bader's charges by critic2 (12 atoms): 330 s on 8 vCPUs (AMD EPYC).", "a crystal's one-shot HSE06 single point in VASP, after one in r²SCAN+rVV10, 2 runs (12 atoms): 135 to 345 s each on 8 vCPUs (AMD EPYC).", "a crystal's single points in VASP, in r²SCAN+rVV10, r²SCAN, PBEsol and the LDA, with Bader's charges by critic2 (12 atoms): 176 s on 16 vCPUs (AMD EPYC).", "a film's single points in VASP, in r²SCAN+rVV10, r²SCAN, PBEsol and the LDA, with Bader's charges by critic2 (60 atoms): 888 s on 16 vCPUs (AMD EPYC).", "a film's one-shot HSE06 single point in VASP, after one in r²SCAN+rVV10 (60 atoms): 1,817 s on 16 vCPUs (AMD EPYC).", "a molecule's r²SCAN+rVV10 relaxation in VASP, and its single points in the other functionals (3 atoms): 457 s on 16 vCPUs (AMD EPYC)."]}